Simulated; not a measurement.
{"formula": "Cs2TeSe4", "space_group": "C2/m", "property": "effective masses", "method": {"name": "r²SCAN+rVV10 without spin–orbit coupling or phonons, as the bare bands' conductivity masses, averaged over each edge's carriers at 300 K", "program": "The DFT code and BoltzTraP2 26.3.1", "known_error": "In our tests against HSE06 with spin–orbit coupling, r²SCAN's mean masses were 8% off for the electrons of 12 semiconductors and 13% off for the holes of nine, which were mostly too light."}, "notes": ["A carrier's mass is the harmonic mean over directions.", "The distance to the next band is the least at one k-point, among the states within 0.1 eV of the edge.", "Spin–orbit coupling on its heavy atoms can change the masses markedly.", "Coordinates of k are in the reciprocal axes of the conventional cell.", "The remaining notes are on the crystal's structure and ground state.", "Without spin–orbit coupling, a narrow gap in r²SCAN+rVV10 of a compound of Sb, Te, Hg or Tl can be too wide as well as too narrow."], "structure": {"cell": {"a": 11.642, "b": 8.8, "c": 5.343, "beta": 116.09}, "sites": [["Cs", "4i", 0.3243, 0, 0.6642], ["Te", "2a", 0, 0, 0], ["Se", "8j", 0.0791, 0.2292, 0.7344]], "relaxed_in": "r²SCAN+rVV10", "starting_structure": "a calculated one, made by putting other elements into a structure from the Materials Project or the Crystallography Open Database and relaxing it with the learned potential PET-OMat"}, "values": {"electron_mass_mₑ": 0.55, "electron_masses_by_direction_mₑ": {"at 18° from the normal to the bc plane": 0.3, "at 18° from c": 0.65, "along b": 1.7}, "electron_density_of_states_mass_mₑ": 0.64, "effective_density_of_conduction_states_at_300_K_per_cm3": 1.3e+19, "conduction_bottom_at": "zone-boundary point k = (1, 0, −0.5)", "distance_to_the_next_conduction_band_eV": 0.82, "hole_mass_mₑ": 0.94, "hole_masses_by_direction_mₑ": {"at 4° from c": 0.54, "along b": 1.1, "at 4° from the normal to the bc plane": 2.3}, "hole_density_of_states_mass_mₑ": 2.7, "effective_density_of_valence_states_at_300_K_per_cm3": 1.1e+20, "valence_top_at": "near k = (0.51, 0.52, −0.29)", "distance_to_the_next_valence_band_eV": 0.27}, "ground_state": {"method": "r²SCAN+rVV10", "program": "dft", "energy_above_hull_meV_per_atom": 0, "magnetic_order": "none"}, "run_times": {"this_property": ["r²SCAN+rVV10 single point with band energies, 2 runs (7 atoms, 36 k-points): 9 s (bands at 1 k-point) and 26 s (bands at 78 k-points) on 4 vCPUs.", "r²SCAN+rVV10 single point with band energies, 4 runs (7 atoms, 36 k-points): from 12 s to 20 s (both of those: bands at 320 k-points) on 16 vCPUs (Intel Xeon), summing to 63 s.", "BoltzTraP2, band interpolation and Boltzmann transport (7 atoms, 3 bands, 568 irreducible k-points): 6 s on 4 vCPUs (AMD EPYC).", "Together these used 20 vCPU-minutes."]}}